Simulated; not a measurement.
{"formula": "Ca4ZnIn", "space_group": "C2/c", "property": "electric field gradients and quadrupole couplings", "method": {"name": "r²SCAN", "program": "dft", "known_error": "In our tests on 74 crystals, 83 quadrupole couplings of various elements lay typically 10% from the measured ones, and within 25% four times in five, though small ones can be far off."}, "notes": ["The gradients are for atoms at rest. Vzz is the tensor's principal value of largest size. A coupling is the size of eQVzz/h, for the isotope's tabulated quadrupole moment Q (Stone, IAEA, INDC(NDS)-0833, 2021). A site's number counts its element's sites in the structure's order.", "Spin–orbit coupling is left out, which can move the gradients at and beside In. In our tests it moved some heavy elements' by next to nothing, and Bi's in Bi₂Se₃ by over half."], "caution": "Some of these results are doubtful; see the notes after them.", "structure": {"cell": {"a": 9.436, "b": 14.392, "c": 5.942, "beta": 109.52}, "sites": [["Ca", "8f", 0.1192, 0.1749, 0.0633], ["Ca", "8f", 0.1949, 0.4269, 0.346], ["Zn", "4e", 0, 0.0011, 0.25], ["In", "4e", 0, 0.6328, 0.25]], "relaxed_in": "r²SCAN", "starting_structure": "a calculated one from the Alexandria database"}, "values": {"sites": {"Ca1": {"Vzz_1e21_V_per_m2": 2.62, "asymmetry": 0.62, "isotope": "43Ca", "quadrupole_coupling_size_MHz": 2.59, "highest_NQR_line_MHz": 0.531}, "Ca2": {"Vzz_1e21_V_per_m2": 1.07, "asymmetry": 0.94, "isotope": "43Ca", "quadrupole_coupling_size_MHz": 1.05, "highest_NQR_line_MHz": 0.204}, "Zn": {"Vzz_1e21_V_per_m2": 1.95, "asymmetry": 0.54, "isotope": "67Zn", "quadrupole_coupling_size_MHz": 5.77, "highest_NQR_line_MHz": 1.64}, "In": {"Vzz_1e21_V_per_m2": 6.57, "asymmetry": 0.91, "Vzz_axis": "at 78° to its shortest bond (to Ca)", "isotope": "115In", "quadrupole_coupling_size_MHz": 123, "highest_NQR_line_MHz": 19.0}}}, "ground_state": {"method": "r²SCAN", "program": "dft", "energy_above_hull_meV_per_atom": 60, "magnetic_order": "none"}, "notes_on_the_results": {"notes": ["By Löwdin's projections, In's p orbital along the axis of Vzz holds 1.02 electrons, and the two across it 1.07 each on average. These counts move charge from anions to cations, so they compare only between sites with like neighbours, and to about 0.03 electron. In our tests an imbalance of under 0.2 electron followed the gradient poorly.", "At Ca1, Ca2 and Zn, a coarser mesh of k-points may change the gradient by up to a quarter, or by 0.04 × 10²¹ V/m² where it is small.", "Where the asymmetry is near 1, Vzz's sign and axis say little."]}, "run_times": {"this_property": ["r²SCAN single point with electric field gradients, 2 runs (12 atoms): 19 s (270 k-points) and 25 s (480 k-points) on 16 vCPUs (AMD EPYC).", "r²SCAN single point (12 atoms, 270 k-points): 24 s on 16 vCPUs (AMD EPYC).", "Together these used 18 vCPU-minutes."]}}